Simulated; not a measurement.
{"formula": "Ce2ON", "space_group": "R-3m", "property": "relaxed structure and formation energy", "method": {"name": "r²SCAN", "program": "dft", "known_error": "On compounds other than oxides and halides in our tests, it missed measured formation enthalpies by 0.06 eV per atom and volumes by 1.6% on average. Its competing phases and elements may have used any of our builds. Put on one zero, their energies agreed within 0.13 meV per atom in nine of ten, but about one magnetic run in fifty ended in another state."}, "notes": ["A learned potential took the relaxation's first steps, and DFT finished it. No distortion of lower symmetry was looked for, except any that an order of spins or orbitals brings, so the crystal may be unstable against one.", "The hull is built from a list of measured and predicted phases of these elements, in the same method. Most of those were relaxed by a learned potential and then loosely by DFT, which in a few left the potential's cell as it was.", "The states at the Fermi level are averaged over about 0.1 eV.", "The formation energy is relative to fcc Ce, O₂ molecules and N₂ molecules.", "Our list of phases has no other structure of this formula, so none was compared.", "r²SCAN leaves the 4f electron of trivalent Ce at the Fermi level, which can make an insulator a metal. A partly filled 4f shell has several states in r²SCAN, and a calculation can end in one that is up to 0.1 eV per atom above the lowest.", "r²SCAN can give a metal moments that are too large, or that the real one lacks, and can choose the wrong order.", "The moment on Ce is the spin alone, without the orbital moment, which opposes the spin and is usually larger."], "values": {"formation_energy_eV_per_atom": -2.447, "energy_above_hull_meV_per_atom": 0, "cohesive_energy_eV_per_atom": 6.34, "band_gap_eV": 0.0, "states_at_fermi_level_per_eV_per_atom": 0.71, "unenhanced_sommerfeld_coefficient_mJ_per_K2_per_mol_of_atoms": 1.68, "density_g_per_cm3": 7.97, "volume_Å3_per_atom": 16.15, "magnetic_order": "antiferromagnetic", "kind_of_order_is_decided_in_this_method": true, "net_moment_μB_per_formula_unit": 0.0, "dimensions_of_bonding": 3, "is_polar": false, "nearest_neighbours_Å": {"Ce–N": 2.51, "Ce–O": 2.54}, "neighbours": {"Ce": "3 N at 2.51 Å and 3 O at 2.54 Å [CeN₃O₃ octahedron]", "O": "6 Ce at 2.54 Å", "N": "6 Ce at 2.51 Å"}, "shortest_distances_of_other_pairs_Å": {"Ce–Ce": 3.53}, "lowest_mixture_of_other_formulas": [{"formula": "Ce8O3N5", "space_group": "R-3m", "share_of_atoms": 0.571, "formation_energy_eV_per_atom": -2.269, "structure_is_by_analogy": true}, {"formula": "Ce3O2N", "space_group": "Fddd", "share_of_atoms": 0.429, "formation_energy_eV_per_atom": -2.667, "structure_is_from": "Alexandria"}], "energy_above_that_mixture_meV_per_atom": -7}, "structure": {"cell": {"a": 3.575, "c": 17.505}, "sites": [["Ce", "6c", 0, 0, 0.2485], ["O", "3a", 0, 0, 0], ["N", "3b", 0, 0, 0.5]], "relaxed_in": "r²SCAN", "before_relaxation": {"source": "a calculated one from the Alexandria database", "space_group": "R-3m", "cell": {"a": 3.545, "c": 17.344}, "sites": [["Ce", "6c", 0, 0, 0.2488], ["O", "3a", 0, 0, 0], ["N", "3b", 0, 0, 0.5]]}}, "notes_on_the_results": {"notes": ["Through its 3 O and 3 N, Ce shares edges with 12 Ce, and corners with 6 Ce (Ce–N/O–Ce 180°).", "The relaxed crystal is itself among the listed phases, one from Alexandria."]}, "run_times": {"relaxation_and_ground_state": ["The learned potential PET-MAD, first guess at the structure, which DFT may not use (4 atoms): 27 s on 4 vCPUs (AMD EPYC).", "r²SCAN single point, 6 runs: from 10 s (4 atoms, 864 k-points, light settings) to 24 s (4 atoms, 864 k-points, spin-polarised, light settings) on 4 vCPUs (Intel Xeon), summing to 1.7 min.", "r²SCAN single point, 6 runs (8 atoms, spin-polarised): from 8 s (432 k-points, light settings) to 69 s (2,000 k-points) on 16 vCPUs (Intel Xeon), summing to 2.5 min.", "r²SCAN relaxation, 4 runs (spin-polarised): from 14 s (4 atoms, 784 k-points, 7 steps) to 2.3 min (8 atoms, 2,000 k-points, 5 steps) on 16 vCPUs (Intel Xeon), summing to 3.3 min.", "r²SCAN single point with band energies (8 atoms, 2,000 k-points, bands at 446 k-points, spin-polarised): 85 s on 16 vCPUs (Intel Xeon).", "Together these used 2.1 vCPU-hours."]}}